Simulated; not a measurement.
{"formula": "CdPdH2F8", "space_group": "C2/m", "property": "electric field gradients and quadrupole couplings", "method": {"name": "r²SCAN+rVV10", "program": "dft", "known_error": "In our tests on 74 crystals, 83 quadrupole couplings of various elements lay typically 10% from the measured ones, and within 25% four times in five, though small ones can be far off."}, "notes": ["The gradients are for atoms at rest. Vzz is the tensor's principal value of largest size. A coupling is the size of eQVzz/h, for the isotope's tabulated quadrupole moment Q (Stone, IAEA, INDC(NDS)-0833, 2021). A site's number counts its element's sites in the structure's order.", "Our tests had no ²H.", "The remaining notes are on the crystal's structure and ground state.", "In our tests on compounds of Rh, Ir, Pd, Pt or Au with oxygen or a halogen, the gap in r²SCAN+rVV10 was typically 30 to 50% narrower than HSE06's, which may itself be too wide."], "values": {"sites": {"Cd": {"Vzz_1e21_V_per_m2": -10.2, "asymmetry": 0.14}, "Pd": {"Vzz_1e21_V_per_m2": null}, "H": {"Vzz_1e21_V_per_m2": 2.25, "asymmetry": 0.07, "Vzz_axis": "along c (towards a neighbouring F)", "isotope": "2H", "quadrupole_coupling_size_MHz": 0.156, "highest_NQR_line_MHz": 0.12}, "F1": {"Vzz_1e21_V_per_m2": 21.2, "asymmetry": 0.42}, "F2": {"Vzz_1e21_V_per_m2": 17.3, "asymmetry": 0.34}, "F3": {"Vzz_1e21_V_per_m2": 19.9, "asymmetry": 0.38}}}, "structure": {"cell": {"a": 8.07, "b": 5.546, "c": 6.524, "beta": 93.85}, "sites": [["Cd", "2a", 0, 0, 0], ["Pd", "2c", 0, 0, 0.5], ["H", "4i", 0.2752, 0, 0.7724], ["F", "4i", 0.236, 0, 0.554], ["F", "4i", 0.2755, 0, 0.9245], ["F", "8j", 0.0119, 0.2297, 0.2817]], "relaxed_in": "r²SCAN+rVV10", "starting_structure": "a calculated one from the Alexandria database"}, "ground_state": {"method": "r²SCAN+rVV10", "program": "dft", "energy_above_hull_meV_per_atom": 48, "magnetic_order": "none"}, "notes_on_the_results": {"notes": ["In 10²¹ V/m², Vzz comes out as +4.34 (asymmetry 0.79) at Pd. That isn't given as a value, since it's what is left of large parts that cancel, on which our codes have disagreed."]}, "run_times": {"this_property": ["r²SCAN+rVV10 single point with electric field gradients (12 atoms, 288 k-points): 7 s on 16 vCPUs (Intel Xeon)."]}}